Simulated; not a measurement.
{"formula": "GeF2", "space_group": "Pnma", "property": "lattice thermal conductivity", "of": {"temperature_K": 300}, "method": {"name": "harmonic phonons by finite displacements in r²SCAN+rVV10", "program": "Our DFT code for the forces and phonopy 4.13 for the interpolation, with our own scripts for the force constants and sums", "known_error": "In our tests of r²SCAN, 11 of 136 crystals with a measured structure had an imaginary mode, and in 7 crystals whose lowest mode was at 20i to 73i cm⁻¹, VASP's lay within 9 cm⁻¹ of it."}, "notes": ["The remaining notes are on the crystal's structure and ground state.", "The gap of a halide in r²SCAN+rVV10 is typically 25 to 35% too narrow, by our tests."], "caution": "Some of these results are doubtful; see the notes after them.", "values": {"conductivity_W_per_m_K": null}, "structure": {"cell": {"a": 8.271, "b": 5.224, "c": 4.285}, "sites": [["Ge", "4c", 0.1131, 0.25, 0.2612], ["F", "4a", 0, 0, 0], ["F", "4c", 0.2781, 0.25, 0.9819]], "relaxed_in": "r²SCAN+rVV10", "starting_structure": "a calculated one from the Materials Project"}, "ground_state": {"method": "r²SCAN+rVV10", "program": "our DFT code", "energy_above_hull_meV_per_atom": 28, "magnetic_order": "none"}, "notes_on_the_results": {"notes": ["No conductivity was calculated, since the Boltzmann equation needs every phonon to be real.", "There are imaginary modes at 2 of the 10 wavevectors that were calculated. The lowest calculated mode is 58i cm⁻¹ at Γ. It has 99% of its kinetic energy on F. F moves furthest. So the crystal would distort at 0 K, unless zero-point motion prevents it. Heat can make such a structure stable, which harmonic phonons can't show.", "The remaining notes are on the crystal's structure and ground state.", "Another structure of this formula, a measured one (COD 1528938) in space group P2_12_12_1, lies 7 meV per atom below the crystal."]}, "run_times": {"this_property": ["Our DFT code, r²SCAN+rVV10 single point, 15 runs (12 atoms, 64 k-points): 13 to 17 s each on 4 vCPUs (AMD EPYC), summing to 3.8 min.", "Our DFT code, r²SCAN+rVV10 single point, 57 runs: from 8 s (24 atoms, 32 k-points) to 24 s (48 atoms, 16 k-points) on 16 vCPUs (AMD EPYC), summing to 13 min.", "Our DFT code, r²SCAN DFPT permittivity and Born charges with their ground state (12 atoms, 48 k-points, further k-points of its own for the field's response): 8 s on 16 vCPUs (AMD EPYC).", "phonopy, phonon spectrum and thermal properties from given force constants (12 atoms): 4 s on 4 vCPUs (AMD EPYC).", "phonopy, phonon density of states from given force constants (12 atoms): 2 s on 4 vCPUs (AMD EPYC).", "Together these used 3.7 vCPU-hours."]}}